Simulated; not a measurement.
{"formula": "BiMo2O7(O3)", "space_group": "P2_1/m", "property": "band gap", "method": {"name": "HSE06, without phonons or spin–orbit coupling, but for the values that name the coupling", "program": "dft", "known_error": "We have no test on such magnets, and in our tests on 44 magnetic insulators of 3d metals HSE06 missed the measured gap by 0.7 eV on average."}, "notes": ["The least direct gap is taken within one spin.", "HSE06's band edges were sought on its k-mesh, at points where the ground state's bands lie at or near their edges, and where its own levels pointed to a narrower gap. So a place that symmetry doesn't fix is usually taken from those bands, and is only rough.", "That is with the moments along c, and is only an estimate, since a magnet's band edges may be other states in the two methods.", "Coordinates of k are in the reciprocal axes of the conventional cell.", "The remaining notes are on the crystal's structure and ground state.", "r²SCAN+rVV10 can choose the wrong magnetic order, or give one to a crystal that really has none."], "caution": "The crystal's structure or ground state is in some doubt; see the notes after the results.", "structure": {"cell": {"a": 5.701, "b": 11.502, "c": 6.155, "beta": 115.14}, "sites": [["Bi", "2e", 0.2461, 0.25, 0.1433], ["Mo", "4f", 0.4087, 0.596, 0.2952], ["O", "2e", 0.5148, 0.25, 0.5536], ["O", "2e", 0.9468, 0.25, 0.4288], ["O", "4f", 0.0144, 0.154, 0.3453], ["O", "4f", 0.079, 0.6168, 0.1369], ["O", "4f", 0.4479, 0.0662, 0.3382], ["O", "4f", 0.4498, 0.1243, 0.8942]], "relaxed_in": "r²SCAN+rVV10", "starting_structure": "a calculated one from the Alexandria database"}, "values": {"band_gap_eV": 3.2, "gap_type": "between opposite spins", "valence_top_at": "zone-boundary point k = (0.5, 0, −0.5)", "conduction_bottom_at": "near k = (0.18, 0, 0.14)", "least_direct_gap_eV": 3.47, "least_direct_gap_at": "zone-boundary point k = (0, 0.5, 0)", "band_gap_with_spin_orbit_eV": 3.19, "sizes_of_the_largest_moments_within_atomic_spheres_μB": {"O": 0.31}}, "ground_state": {"method": "r²SCAN+rVV10", "program": "dft", "energy_above_hull_meV_per_atom": 133, "band_gap_eV": 1.62, "band_gap_with_spin_orbit_eV": 1.61, "magnetic_order": "ferromagnetic", "kind_of_order_is_decided_in_this_method": false}, "notes_on_the_results": {"notes": ["The valence top is in the majority spin, and the conduction bottom in the other.", "The gap with spin–orbit coupling is HSE06's, less the 0.01 eV that the coupling takes from the gap in r²SCAN+rVV10 on this structure.", "The remaining notes are on the crystal's structure and ground state.", "The magnetic order is undecided, since the lowest states are too close to rank with confidence."]}, "run_times": {"this_property": ["HSE06 single point with band energies (26 atoms, 20 k-points, bands at 8 k-points, spin-polarised): 75 s on 16 vCPUs (AMD EPYC)."]}}